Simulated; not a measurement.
{"formula": "Na2HgSnTe4", "space_group": "C2", "property": "electric field gradients and quadrupole couplings", "method": {"name": "r²SCAN+rVV10", "program": "dft", "known_error": "These runs use's own PAW data, which differ from the ground state's."}, "notes": ["The gradients are for atoms at rest. Vzz is the tensor's principal value of largest size. A coupling is the size of eQVzz/h, for the isotope's tabulated quadrupole moment Q (Stone, IAEA, INDC(NDS)-0833, 2021). A site's number counts its element's sites in the structure's order.", "Spin–orbit coupling is left out, which can move the gradients at and beside Hg, Sn and Te. In our tests it moved some heavy elements' by next to nothing, and Bi's in Bi₂Se₃ by over half.", "We haven't compared a gradient at Hg with measurement, so the known error doesn't cover it.", "The remaining notes are on the crystal's structure and ground state.", "The crystal's structure is within 0.1 Å of space group I-4.", "The gap in r²SCAN+rVV10 is typically 20 to 30% too narrow, by our tests.", "With spin–orbit coupling a gap in r²SCAN+rVV10 is usually too narrow, so it needn't be nearer the real one than the gap without."], "caution": "Some of these results are doubtful; see the notes after them.", "values": {"sites": {"Na1": {"Vzz_1e21_V_per_m2": 0.81, "asymmetry": 0.06, "isotope": "23Na", "quadrupole_coupling_size_MHz": 2.03, "highest_NQR_line_MHz": 1.01}, "Na2": {"Vzz_1e21_V_per_m2": 0.94, "asymmetry": 0.02, "isotope": "23Na", "quadrupole_coupling_size_MHz": 2.35, "highest_NQR_line_MHz": 1.18}, "Hg": {"Vzz_1e21_V_per_m2": 8.99, "asymmetry": 0.07, "Vzz_axis": "along b", "isotope": "201Hg", "quadrupole_coupling_size_MHz": 84.1, "highest_NQR_line_MHz": 42.1}, "Sn": {"Vzz_1e21_V_per_m2": 4.25, "asymmetry": 0.05}, "Te1": {"Vzz_1e21_V_per_m2": 46.4, "asymmetry": 0.82}, "Te2": {"Vzz_1e21_V_per_m2": 46.6, "asymmetry": 0.81}}}, "structure": {"cell": {"a": 10.285, "b": 11.237, "c": 7.289, "beta": 134.94}, "sites": [["Na", "2a", 0, 0, 0], ["Na", "2b", 0, 0.7493, 0.5], ["Hg", "2a", 0, 0.4979, 0], ["Sn", "2b", 0, 0.2484, 0.5], ["Te", "4c", 0.2162, 0.3757, 0.9555], ["Te", "4c", 0.2406, 0.1207, 0.5247]], "relaxed_in": "r²SCAN+rVV10", "starting_structure": "a calculated one, made by putting other elements into a structure from the Materials Project or the Crystallography Open Database and relaxing it with the learned potential PET-OMat"}, "ground_state": {"method": "r²SCAN+rVV10", "program": "dft", "energy_above_hull_meV_per_atom": 44, "magnetic_order": "none"}, "notes_on_the_results": {"notes": ["Where the asymmetry is near 1, Vzz's sign and axis say little."]}, "run_times": {"this_property": ["r²SCAN+rVV10 single point with electric field gradients (8 atoms, 5×5×5 k-mesh): 46 s on 4 vCPUs (Intel Xeon)."]}}